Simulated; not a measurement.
{"formula": "Ba2SiO4", "space_group": "Pnma", "property": "relaxed structure and ground state", "method": {"name": "r²SCAN", "program": "ABINIT 10.8.3", "in_general": "The crystal is relaxed with density functional theory in ABINIT, a plane-wave PAW code, using r²SCAN, a meta-GGA functional, with spin. DFT starts from a learned potential's guess (PET-MAD or PET-OMat) where that lies near the starting structure, and from the starting structure too where the guess goes far. A few collinear magnetic orders are tried wherever a moment survives, and the relaxation keeps the starting symmetry unless such an order lowers it. All this is at 0 K, for perfectly ordered crystals, without zero-point energy, spin–orbit coupling, a Hubbard U or long-range dispersion forces. ABINIT's PAW files are the JTH set, which was made with PBE.", "caveats": ["With this program's PAW files, the formation energies of some oxides, nitrides and fluorides lay 0.04 to 0.07 eV per atom from another program's in tests."]}, "structure": {"cell": {"a": 7.551, "b": 5.819, "c": 10.277}, "sites": [["Ba", "4c", 0.0085, 0.25, 0.1937], ["Ba", "4c", 0.3398, 0.25, 0.9151], ["Si", "4c", 0.2717, 0.25, 0.5798], ["O", "4c", 0.1937, 0.25, 0.4303], ["O", "4c", 0.4869, 0.25, 0.5842], ["O", "8d", 0.1933, 0.0202, 0.6502]], "relaxed_in": "r²SCAN", "starting_structure": "a calculated one from the Materials Project", "before_relaxation": {"space_group": "Pnma", "cell": {"a": 7.559, "b": 5.828, "c": 10.284}, "sites": [["Ba", "4c", 0.0081, 0.25, 0.1937], ["Ba", "4c", 0.3398, 0.25, 0.9149], ["Si", "4c", 0.2717, 0.25, 0.5801], ["O", "4c", 0.1927, 0.25, 0.4303], ["O", "4c", 0.4873, 0.25, 0.5839], ["O", "8d", 0.1935, 0.0198, 0.6509]]}}, "values": {"volume_Å3_per_atom": 16.13, "density_g_per_cm3": 5.39, "formation_energy_eV_per_atom": -3.243, "band_gap_eV": 5.29, "least_direct_gap_eV": 5.29, "magnetic_order": "none"}, "notes_on_the_results": {"notes": ["Relaxed Ba₂SiO₄: space group Pnma, 28 atoms in the primitive cell, 16.13 Å³ per atom, 5.39 g/cm³", "Neighbours: Ba1 has 9 O at 2.70 to 3.12 Å. Ba2 has 10 O at 2.67 to 3.23 Å [1 more O at 3.58 Å]. Si has 4 O (3 at 1.63 and 1 at 1.65 Å) [SiO₄ tetrahedron, angles 107 to 113°]. O1 has 1 Si at 1.65 Å and 5 Ba at 2.70 to 3.11 Å. O2 has 1 Si at 1.63 Å and 4 Ba (1 at 2.67, 1 at 2.86 and 2 at 3.12 Å). O3 has 1 Si at 1.63 Å and 5 Ba at 2.71 to 3.23 Å. The shortest Ba–Si distance is 3.26 Å and Ba–Ba 3.80 Å.", "Formation energy: −3.243 eV per atom, from bcc Ba (space group Im-3m), Si (space group Fd-3m) and O₂ molecules.", "Magnetism: no moments survive from a start with parallel spins.", "Band gap (r²SCAN): 5.29 eV, direct, at Γ."]}, "run_times": {"this_calculation": ["ABINIT, r²SCAN single point, 2 runs (28 atoms): 7.6 min (12 k-points, spin-polarised, light settings) and 11 min (48 k-points) on 16 vCPUs (AMD EPYC).", "The learned potential PET-OMat, finite-difference Hessian to precondition DFT's relaxation (28 atoms): 13 s on 4 vCPUs (Intel Xeon).", "ABINIT, r²SCAN relaxation (28 atoms, 12 k-points, 5 steps): 36 min on 16 vCPUs (AMD EPYC).", "ABINIT, r²SCAN single point with band energies (28 atoms, 24 k-points, bands at 71 k-points): 20 min on 16 vCPUs (AMD EPYC).", "Together these used 20 vCPU-hours."]}}